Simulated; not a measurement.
{"formula": "ZrGeTe4", "space_group": "Cmc2_1", "property": "electric field gradients and quadrupole couplings", "method": {"name": "r²SCAN+rVV10", "program": "dft", "known_error": "In our tests on 74 crystals, 83 quadrupole couplings of various elements lay typically 10% from the measured ones, and within 25% four times in five, though small ones can be far off."}, "notes": ["The gradients are for atoms at rest. Vzz is the tensor's principal value of largest size. A coupling is the size of eQVzz/h, for the isotope's tabulated quadrupole moment Q (Stone, IAEA, INDC(NDS)-0833, 2021). A site's number counts its element's sites in the structure's order.", "Spin–orbit coupling is left out, which can move the gradients at and beside Te. In our tests it moved some heavy elements' by next to nothing, and Bi's in Bi₂Se₃ by over half."], "caution": "The crystal's structure or ground state is in some doubt; see the notes after the results.", "values": {"sites": {"Zr": {"Vzz_1e21_V_per_m2": -3.61, "asymmetry": 0.13, "isotope": "91Zr", "quadrupole_coupling_size_MHz": 15.4, "highest_NQR_line_MHz": 4.6}, "Ge": {"Vzz_1e21_V_per_m2": -11.7, "asymmetry": 0.21, "Vzz_axis": "towards a neighbouring Zr", "isotope": "73Ge", "quadrupole_coupling_size_MHz": 55.2, "highest_NQR_line_MHz": 9.17}, "Te1": {"Vzz_1e21_V_per_m2": -31.3, "asymmetry": 0.49}, "Te2": {"Vzz_1e21_V_per_m2": 28.3, "asymmetry": 0.16}, "Te3": {"Vzz_1e21_V_per_m2": 53.7, "asymmetry": 0.01}, "Te4": {"Vzz_1e21_V_per_m2": 68.3, "asymmetry": 0.01}}}, "structure": {"cell": {"a": 4.007, "b": 16.195, "c": 11.078}, "sites": [["Zr", "4a", 0, 0.1529, 0], ["Ge", "4a", 0, 0.2716, 0.1911], ["Te", "4a", 0, 0.1208, 0.7264], ["Te", "4a", 0, 0.2218, 0.4233], ["Te", "4a", 0, 0.3994, 0.6859], ["Te", "4a", 0, 0.4815, 0.4698]], "relaxed_in": "r²SCAN+rVV10", "starting_structure": "a measured one from the Crystallography Open Database"}, "ground_state": {"method": "r²SCAN+rVV10", "program": "dft", "energy_above_hull_meV_per_atom": 0, "magnetic_order": "none"}, "notes_on_the_results": {"notes": ["By Löwdin's projections, Ge's p orbital along the axis of Vzz holds 0.97 electrons, and the two across it 0.75 each on average. These counts move charge from anions to cations, so they compare only between sites with like neighbours, and to about 0.03 electron. They can explain a change of tens of percent in a gradient, but no smaller one.", "The remaining notes are on the crystal's structure and ground state.", "In r²SCAN+rVV10, a gap as narrow as this crystal's is often half the real one, or less."]}, "run_times": {"this_property": ["r²SCAN+rVV10 single point with electric field gradients (12 atoms, 120 k-points): 23 s on 4 vCPUs (AMD EPYC).", "r²SCAN+rVV10 single point (12 atoms, 120 k-points): 51 s on 4 vCPUs (AMD EPYC).", "Together these used 4.9 vCPU-minutes."]}}